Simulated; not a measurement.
{"material": "amorphous Mg₀.₇Y₀.₃O₁.₁₅ on Si", "family": "amorphous insulators on silicon, germanium and other cubic channels", "design": {"channel": "Si", "host": "Mg", "guest": "Y", "share": 0.3, "nitrogen": 0}, "what": "one cell of amorphous Mg₀.₇Y₀.₃O₁.₁₅", "formula": "Mg38Y16O62", "method": "Quenched from the melt with the learned potential PET-MAD, which also gave the vibrations, and relaxed with its cell in r²SCAN (our DFT code). The gap with vibrations is from one snapshot, so its difference from the gap at rest is noisy. A gap is at Γ. It passes over one filled level for every 20 anions, and up to as many empty ones that are spread over fewer than ten atoms. The optical permittivity is from r²SCAN in VASP.", "check_against_measurements": {"summary": "This method failed its check, against internal photoemission from one group on 12 channels and photoemission from seven groups on silicon. Between channels, a change in the insulator's conduction edge over the channel's valence edge was 0.68 eV off (root mean square), where 0.5 was allowed and predicting no change gives 0.70. A change of insulator was 0.69 eV off for electrons, against 0.64, and 0.87 for holes, against 0.92. Without silica, both were about twice as far off as predicting no change. Against internal photoemission, the conduction edges of insulators other than silica lay 0.5 eV too low on silicon, on average, and 0.5 eV too high on germanium. Barriers for holes were 0.7 eV too high on average, and Al₂O₃'s and HfO₂'s on silicon 0.9 to 2.3 eV too high. Nine of the alloy channels weren't compared, SiGe among them. The channel's gap, which the barrier for electrons subtracts, is unchecked, as are the density, the permittivity and the bonds.", "properties": {}}, "caveats": ["By our own rule, a cell is partly crystallised if its cations' strongest Bragg peak is over half a perfect crystal's. Glassy ones have 0.15 to 0.4 of it, and some lie between.", "The hybrid's gaps of these glasses can miss those of real films by about 2 eV either way. Silica's is 9.9 eV against a measured 8.9 (Afanas'ev and Stesmans, 2000)."], "quench_ps": 13.8, "partly_crystallised": false, "density_g_cm3": 3.664, "optical_permittivity_zz": 3.192, "gap_ev": {"r2scan": 3.678, "hse06": 4.641, "dielectric_dependent_pbe0": 5.951, "dielectric_dependent_pbe0_with_vibrations": 5.693}, "cations": {"Mg": {"anions_around": 4.421, "median_bond_angstrom": 2.002}, "Y": {"anions_around": 6.0, "median_bond_angstrom": 2.276}}, "largest_force_left_ev_angstrom": 0.033, "structure_from_learned_potential": {"lattice_angstrom": [[11.487, 0.0, 0.0], [0.0, 11.487, 0.0], [0.0, 0.0, 11.487]], "sites_fractional": [["O", 0.5718, 0.7673, 0.9905], ["Mg", 0.1173, 0.3231, 0.8518], ["O", 0.4841, 0.5091, 0.9536], ["Mg", 0.5836, 0.4237, 0.8393], ["Mg", 0.9517, 0.946, 0.1497], ["O", 0.8577, 0.087, 0.141], ["Y", 0.9077, 0.7086, 0.0815], ["Mg", 0.7668, 0.9723, 0.6679], ["Mg", 0.2206, 0.9639, 0.1537], ["O", 0.2673, 0.4618, 0.0896], ["O", 0.6362, 0.5788, 0.507], ["Y", 0.9886, 0.1284, 0.9898], ["O", 0.6303, 0.5847, 0.1551], ["O", 0.4409, 0.8661, 0.6323], ["Mg", 0.1722, 0.0535, 0.4614], ["O", 0.1357, 0.8513, 0.7516], ["O", 0.724, 0.4855, 0.893], ["Mg", 0.4721, 0.2211, 0.5429], ["O", 0.2168, 0.8339, 0.0451], ["O", 0.3888, 0.4867, 0.3367], ["O", 0.2275, 0.0516, 0.6231], ["Y", 0.1743, 0.3301, 0.6041], ["O", 0.1029, 0.2089, 0.4344], ["Mg", 0.1273, 0.8922, 0.9177], ["O", 0.2107, 0.7239, 0.2857], ["O", 0.1349, 0.454, 0.3053], ["Mg", 0.2093, 0.6809, 0.1213], ["Mg", 0.7833, 0.6299, 0.4267], ["O", 0.823, 0.4776, 0.3664], ["Mg", 0.7458, 0.4259, 0.5145], ["Y", 0.476, 0.4738, 0.5229], ["Mg", 0.727, 0.1912, 0.5316], ["Mg", 0.0216, 0.7992, 0.6199], ["O", 0.9666, 0.4344, 0.8669], ["O", 0.0853, 0.0571, 0.1468], ["Mg", 0.5144, 0.9659, 0.7539], ["O", 0.8684, 0.2862, 0.5049], ["O", 0.3378, 0.3227, 0.5043], ["O", 0.2689, 0.2222, 0.2358], ["Y", 0.6027, 0.768, 0.1943], ["Mg", 0.6139, 0.9962, 0.4016], ["O", 0.7668, 0.1453, 0.6852], ["Mg", 0.4693, 0.0446, 0.0088], ["O", 0.843, 0.2253, 0.9082], ["Mg", 0.7101, 0.013, 0.1318], ["O", 0.0969, 0.2842, 0.0201], ["Mg", 0.3529, 0.8255, 0.275], ["Mg", 0.9244, 0.8076, 0.8281], ["Y", 0.0616, 0.445, 0.1289], ["O", 0.3979, 0.7028, 0.1478], ["O", 0.3934, 0.9683, 0.8768], ["O", 0.4716, 0.0858, 0.4459], ["Mg", 0.7035, 0.8581, 0.9422], ["Mg", 0.6107, 0.2355, 0.0387], ["O", 0.6733, 0.9498, 0.8026], ["O", 0.8816, 0.5183, 0.106], ["O", 0.1968, 0.4537, 0.7737], ["O", 0.6212, 0.085, 0.254], ["O", 0.832, 0.4792, 0.6543], ["Mg", 0.1, 0.1896, 0.255], ["Y", 0.5575, 0.7596, 0.5064], ["O", 0.3961, 0.9585, 0.1402], ["Y", 0.7971, 0.2135, 0.2627], ["O", 0.9676, 0.882, 0.9832], ["O", 0.7167, 0.7582, 0.3469], ["O", 0.4617, 0.4176, 0.7165], ["Y", 0.853, 0.875, 0.4176], ["Y", 0.2896, 0.281, 0.0466], ["O", 0.6823, 0.9055, 0.5341], ["Mg", 0.639, 0.6078, 0.9762], ["Mg", 0.1114, 0.8373, 0.3699], ["Mg", 0.9853, 0.3889, 0.3952], ["O", 0.905, 0.7148, 0.5127], ["O", 0.6356, 0.0637, 0.9972], ["O", 0.9848, 0.6617, 0.748], ["Y", 0.4237, 0.1025, 0.2609], ["O", 0.1221, 0.0567, 0.8717], ["O", 0.9224, 0.9208, 0.6979], ["Mg", 0.0879, 0.5673, 0.8544], ["Mg", 0.8287, 0.3882, 0.9861], ["Mg", 0.355, 0.51, 0.8261], ["Mg", 0.8453, 0.5655, 0.8088], ["O", 0.9658, 0.2958, 0.2434], ["O", 0.2461, 0.9621, 0.333], ["O", 0.7957, 0.0769, 0.4181], ["Y", 0.441, 0.5224, 0.1493], ["O", 0.5883, 0.2591, 0.8714], ["O", 0.969, 0.8248, 0.2624], ["O", 0.0808, 0.4725, 0.5274], ["O", 0.0785, 0.6212, 0.0291], ["O", 0.5024, 0.8499, 0.3493], ["O", 0.0232, 0.9692, 0.4748], ["O", 0.1526, 0.7455, 0.5207], ["Mg", 0.9514, 0.135, 0.4816], ["Mg", 0.7542, 0.4801, 0.2085], ["Mg", 0.7025, 0.1278, 0.8483], ["Mg", 0.4458, 0.2564, 0.7845], ["O", 0.2942, 0.2414, 0.8582], ["O", 0.7181, 0.329, 0.1314], ["O", 0.0516, 0.2313, 0.7128], ["O", 0.7583, 0.8539, 0.1149], ["O", 0.8046, 0.7123, 0.9122], ["O", 0.3791, 0.638, 0.5391], ["O", 0.6106, 0.3146, 0.5113], ["Mg", 0.3844, 0.011, 0.569], ["Mg", 0.0721, 0.0168, 0.7093], ["O", 0.318, 0.6766, 0.832], ["Y", 0.3882, 0.7912, 0.9656], ["Mg", 0.9648, 0.5738, 0.5998], ["Y", 0.2191, 0.5933, 0.4191], ["Mg", 0.277, 0.3549, 0.34], ["Mg", 0.2796, 0.0797, 0.7965], ["Y", 0.2836, 0.7603, 0.6662], ["Y", 0.8787, 0.304, 0.7281], ["O", 0.4538, 0.1985, 0.0894], ["O", 0.4539, 0.1202, 0.6855]]}, "structure_after_r2scan": {"lattice_angstrom": [[11.692, 0.156, -0.015], [0.156, 11.348, -0.274], [-0.015, -0.274, 11.412]], "sites_fractional": [["O", 0.5695, 0.77, 0.9866], ["Mg", 0.1192, 0.3139, 0.8515], ["O", 0.4819, 0.5083, 0.9467], ["Mg", 0.5836, 0.4184, 0.832], ["Mg", 0.9659, 0.9514, 0.1546], ["O", 0.8623, 0.0883, 0.1495], ["Y", 0.9047, 0.7145, 0.0796], ["Mg", 0.7678, 0.9714, 0.666], ["Mg", 0.23, 0.9696, 0.1586], ["O", 0.2661, 0.4714, 0.0909], ["O", 0.635, 0.5789, 0.511], ["Y", 0.9869, 0.1371, 0.0034], ["O", 0.6255, 0.5849, 0.1485], ["O", 0.4406, 0.8686, 0.6267], ["Mg", 0.1665, 0.0417, 0.4636], ["O", 0.1389, 0.8608, 0.7504], ["O", 0.7226, 0.4835, 0.8856], ["Mg", 0.4727, 0.2291, 0.5535], ["O", 0.2175, 0.8337, 0.0466], ["O", 0.3996, 0.4759, 0.33], ["O", 0.2286, 0.0517, 0.6232], ["Y", 0.1721, 0.3227, 0.6004], ["O", 0.0967, 0.1989, 0.4379], ["Mg", 0.125, 0.8956, 0.9212], ["O", 0.2093, 0.7037, 0.2835], ["O", 0.1391, 0.439, 0.3095], ["Mg", 0.2124, 0.6729, 0.1123], ["Mg", 0.7804, 0.6277, 0.4352], ["O", 0.82, 0.4726, 0.3667], ["Mg", 0.7446, 0.4238, 0.5144], ["Y", 0.4778, 0.4744, 0.5164], ["Mg", 0.7264, 0.1871, 0.5302], ["Mg", 0.0226, 0.8105, 0.6148], ["O", 0.9629, 0.4332, 0.8644], ["O", 0.0914, 0.0602, 0.1517], ["Mg", 0.5163, 0.9683, 0.7495], ["O", 0.8632, 0.2807, 0.4953], ["O", 0.3347, 0.3272, 0.5025], ["O", 0.2703, 0.2147, 0.2345], ["Y", 0.5989, 0.7721, 0.1914], ["Mg", 0.612, 0.997, 0.402], ["O", 0.7662, 0.1477, 0.6845], ["Mg", 0.476, 0.0518, 0.0059], ["O", 0.8446, 0.2263, 0.91], ["Mg", 0.718, 0.0171, 0.1357], ["O", 0.0973, 0.2926, 0.0226], ["Mg", 0.3473, 0.8104, 0.2854], ["Mg", 0.921, 0.8126, 0.829], ["Y", 0.0589, 0.4522, 0.1349], ["O", 0.3998, 0.7046, 0.1465], ["O", 0.3979, 0.9702, 0.8745], ["O", 0.4709, 0.091, 0.446], ["Mg", 0.6972, 0.8609, 0.9409], ["Mg", 0.6139, 0.2408, 0.042], ["O", 0.6731, 0.9493, 0.7983], ["O", 0.8792, 0.5235, 0.1082], ["O", 0.1951, 0.4461, 0.7754], ["O", 0.6243, 0.0881, 0.2583], ["O", 0.834, 0.4813, 0.6511], ["Mg", 0.1041, 0.1963, 0.262], ["Y", 0.5573, 0.7618, 0.5039], ["O", 0.4004, 0.9689, 0.1325], ["Y", 0.8009, 0.2259, 0.2728], ["O", 0.9688, 0.8865, 0.9856], ["O", 0.7151, 0.7481, 0.3431], ["O", 0.4608, 0.4055, 0.7096], ["Y", 0.8497, 0.8697, 0.4079], ["Y", 0.2866, 0.2833, 0.0514], ["O", 0.6808, 0.9068, 0.5312], ["Mg", 0.6312, 0.6064, 0.9726], ["Mg", 0.109, 0.8256, 0.3649], ["Mg", 0.9843, 0.3858, 0.3989], ["O", 0.9041, 0.7158, 0.5126], ["O", 0.6412, 0.0641, 0.0001], ["O", 0.9857, 0.6633, 0.752], ["Y", 0.4359, 0.1113, 0.2585], ["O", 0.122, 0.065, 0.8817], ["O", 0.9227, 0.9285, 0.7055], ["Mg", 0.0814, 0.5618, 0.8545], ["Mg", 0.8274, 0.3932, 0.9864], ["Mg", 0.3526, 0.5087, 0.8199], ["Mg", 0.8431, 0.5687, 0.8088], ["O", 0.9671, 0.2974, 0.24], ["O", 0.2399, 0.9452, 0.3347], ["O", 0.7984, 0.0684, 0.4153], ["Y", 0.4437, 0.5204, 0.1449], ["O", 0.5873, 0.2565, 0.8741], ["O", 0.9691, 0.8206, 0.2554], ["O", 0.0775, 0.4682, 0.5307], ["O", 0.0743, 0.6201, 0.028], ["O", 0.4986, 0.8498, 0.3491], ["O", 0.0206, 0.958, 0.4782], ["O", 0.1513, 0.7415, 0.5201], ["Mg", 0.9495, 0.1265, 0.4836], ["Mg", 0.7525, 0.4895, 0.209], ["Mg", 0.7065, 0.1279, 0.8494], ["Mg", 0.4423, 0.253, 0.7939], ["O", 0.2934, 0.2378, 0.8634], ["O", 0.7214, 0.3322, 0.1356], ["O", 0.048, 0.2231, 0.7069], ["O", 0.7521, 0.8522, 0.1172], ["O", 0.8038, 0.7176, 0.9081], ["O", 0.3783, 0.6393, 0.5319], ["O", 0.612, 0.313, 0.5079], ["Mg", 0.3847, 0.0156, 0.5642], ["Mg", 0.0678, 0.0286, 0.7175], ["O", 0.3255, 0.6798, 0.8233], ["Y", 0.3883, 0.7963, 0.9664], ["Mg", 0.9637, 0.5769, 0.6018], ["Y", 0.218, 0.5851, 0.4231], ["Mg", 0.2866, 0.3522, 0.3373], ["Mg", 0.2772, 0.0737, 0.7996], ["Y", 0.2848, 0.7676, 0.6641], ["Y", 0.8785, 0.3053, 0.7299], ["O", 0.4584, 0.2139, 0.0921], ["O", 0.4553, 0.1205, 0.6851]]}, "run_times": ["r²SCAN and HSE06 on the channel's crystal in our DFT code (8 atoms): 26 s on 16 vCPUs (Intel Xeon).", "melt, quench and vibrations of the glass with PET-MAD, 6 runs (116 atoms): 1,567 to 2,259 s each on 4 vCPUs (AMD EPYC).", "r²SCAN relaxation of the glass in our DFT code, 6 runs (116 atoms): 139 to 597 s each on 16 vCPUs (AMD EPYC, Intel Xeon).", "levels of the glass in our DFT code, once with HSE06 and twice with dielectric-dependent PBE0, 6 runs (116 atoms): 293 to 658 s each on 16 vCPUs (AMD EPYC, Intel Xeon).", "melt and quench of the insulator on the channel with PET-MAD, 10 runs (233 atoms): 1,091 to 3,109 s each on 16 vCPUs (AMD EPYC, Intel Xeon).", "r²SCAN relaxation of the stack in our DFT code, 10 runs (233 atoms): 112 to 345 s each on 16 vCPUs (AMD EPYC, Intel Xeon)."]}